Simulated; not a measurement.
{"formula": "Ti8GaC4", "space_group": "I4/m", "property": "relaxed structure and formation energy", "method": {"name": "r²SCAN", "program": "dft", "known_error": "On alloys and other crystals with few anions or none in our tests, it missed measured formation enthalpies by 0.05 eV per atom and volumes by 1.5% on average. Its competing phases and elements may have used any of our builds. Put on one zero, their energies agreed within 0.13 meV per atom in nine of ten, but about one magnetic run in fifty ended in another state."}, "notes": ["A learned potential took the relaxation's first steps, and DFT finished it. No distortion of lower symmetry was looked for, except any that an order of spins or orbitals brings, so the crystal may be unstable against one.", "The hull is built from a list of measured and predicted phases of these elements, in the same method. Most of those were relaxed by a learned potential and then loosely by DFT, which in a few left the potential's cell as it was.", "In our tests the cohesive energies of 22 transition metals missed by 0.4 eV per atom on average, and a compound carries its elements' errors in proportion.", "The states at the Fermi level are averaged over about 0.1 eV.", "A label such as Ti1 counts that element's sites, in the structure's order.", "The formation energy is relative to ω-Ti (lower in r²SCAN than its usual form), α-Ga and graphite.", "Our list of phases has no other structure of this formula, so none was compared."], "values": {"formation_energy_eV_per_atom": -0.759, "energy_above_hull_meV_per_atom": 54, "cohesive_energy_eV_per_atom": 6.2, "band_gap_eV": 0.0, "states_at_fermi_level_per_eV_per_atom": 0.59, "unenhanced_sommerfeld_coefficient_mJ_per_K2_per_mol_of_atoms": 1.38, "density_g_per_cm3": 4.8, "volume_Å3_per_atom": 13.32, "magnetic_order": "none", "dimensions_of_bonding": 3, "is_polar": false, "nearest_neighbours_Å": {"Ti–C": 2.09, "Ti–Ga": 2.95}, "neighbours": {"Ti1": "3 C (1 at 2.09 and 2 at 2.11 Å) and 12 Ti at 2.86 to 3.44 Å", "Ti2": "3 C (1 at 2.09 and 2 at 2.11 Å), 9 Ti at 2.86 to 3.11 Å and 2 Ga at 2.95 Å", "Ga": "8 Ti at 2.95 Å and 2 Ga at 3.11 Å", "C": "6 Ti (2 at 2.09 and 4 at 2.11 Å) [CTi₆ octahedron, angles 85 to 95°]"}, "lowest_mixture_of_other_formulas": [{"formula": "Ti3C2", "space_group": "Fddd", "share_of_atoms": 0.577, "formation_energy_eV_per_atom": -0.903, "structure_is_from": "Alexandria"}, {"formula": "Ti3GaC", "space_group": "Cmcm", "share_of_atoms": 0.385, "formation_energy_eV_per_atom": -0.757, "structure_is_from": "OQMD"}, {"formula": "Ti", "share_of_atoms": 0.038}], "energy_above_that_mixture_meV_per_atom": 54}, "structure": {"cell": {"a": 10.552, "c": 3.111}, "sites": [["Ti", "8h", 0.0422, 0.3426, 0], ["Ti", "8h", 0.3128, 0.3529, 0], ["Ga", "2a", 0, 0, 0], ["C", "8h", 0.1547, 0.6774, 0]], "relaxed_in": "r²SCAN", "before_relaxation": {"source": "a calculated one from the Alexandria database", "space_group": "I4/m", "cell": {"a": 10.594, "c": 3.119}, "sites": [["Ti", "8h", 0.0422, 0.3424, 0], ["Ti", "8h", 0.3127, 0.3529, 0], ["Ga", "2a", 0, 0, 0], ["C", "8h", 0.1546, 0.6771, 0]]}}, "notes_on_the_results": {"notes": ["Through its 3 C, Ti1 shares an edge with 1 Ti, and corners with 13 Ti (Ti–C–Ti 87 to 179°). Through its 3 C, Ti2 shares edges with 3 Ti, and corners with 9 Ti (Ti–C–Ti 91 to 179°). That count leaves out Ga.", "The relaxed crystal is itself among the listed phases, one from Alexandria.", "No lower state came from starting with parallel or opposed spins."]}, "run_times": {"relaxation_and_ground_state": ["The learned potential PET-MAD, first guess at the structure, which DFT may not use (13 atoms): 11 s on 4 vCPUs (Intel Xeon).", "r²SCAN single point, 12 runs: from 5 s (13 atoms, 192 k-points, light settings) to 1.9 min (13 atoms, 192 k-points, spin-polarised, light settings) on 4 vCPUs, summing to 5.3 min.", "r²SCAN relaxation (13 atoms, 324 k-points, 6 steps): 36 s on 4 vCPUs (Intel Xeon Platinum 8259CL).", "r²SCAN single point with band energies (13 atoms, 324 k-points, bands at 214 k-points): 19 s on 4 vCPUs (AMD EPYC 9R05).", "Together these used 26 vCPU-minutes."]}}